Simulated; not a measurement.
{"formula": "BN", "space_group": "P6_3/mmc", "property": "a dopant's or impurity's charge states, levels and formation energy", "of": {"defect": "Pt on B's site"}, "series": ["Guests on B's site in BN (P6_3/mmc)", "Pt on B's site in different crystals"], "results": {"r²SCAN+rVV10": {"method": {"name": "r²SCAN+rVV10 supercell at one k-point, searched from several starting structures in PBEsol, corrected for its size, and set against HSE06's band edges, with the energies of the states that are stable or nearly so from a larger supercell of 200 atoms", "program": "VASP 6.6.1 for the supercells and the alignment of the band edges, and our DFT code for the host's permittivities, gap in HSE06 and competing phases, with our own scripts for the search, the relaxations and the size correction", "known_error": "As it's run here, against 33 measured levels of 4d and 5d metals on a site (21 in Si or Ge), this method was 0.18 eV off on average, or 14% of the gap (35% at worst), and mostly too high, where guessing mid-gap is 26% off. Any that it didn't find in the gap (5) count as at its edge. That passed our mark. The tests of the method as it's run here weren't blind: the calculation, and our rules for which values count, were refined after results on those cases had been seen, though nothing was fitted to them. Formation energies were checked only for 8 interstitial 3d metals in Si, and were 0.43 eV (16%) from measured ones on average, and mostly too low.", "formation_energies": "They are VASP's, all lowered by 0.03 eV, which is our DFT code's difference from it on single points at a charge of 0, each with its own elements. That is because VASP's PAW files here are lighter. At a charge of −3 the shifted energy still lies about 0.11 eV above our DFT code's."}, "values": {"host_band_gap_in_HSE06_eV": 5.51, "stable_charges": [1, 0, -1, -2, -3], "transition_levels": [{"charges": "+1/0", "above_valence_band_eV": 1.87, "below_conduction_band_eV": 3.64}, {"charges": "0/-1", "above_valence_band_eV": 3.14, "below_conduction_band_eV": 2.37}, {"charges": "-1/-2", "above_valence_band_eV": 4.4, "below_conduction_band_eV": 1.11}, {"charges": "-2/-3", "above_valence_band_eV": 5.13, "below_conduction_band_eV": 0.39}], "formation_energy_with_fermi_level_at_valence_band_top_eV": {"+2": 5.72, "+1": 5.48, "0": 7.35, "-1": 10.5, "-2": 14.9, "-3": 20.03}, "formation_energy_with_fermi_level_in_mid_gap_eV": 7.35, "growth_for_these_energies": {"favours_the_defect": "most", "chemical_potentials_from_elements_at_0_K_eV": {"Pt": 0.0, "B": -1.77}, "in_equilibrium_with": ["N₂ gas at 1000 K and 1 bar", "elemental Pt"]}, "unpaired_electrons": {"+1": 0, "0": 1, "-1": 2, "-2": 1, "-3": 0}, "capture_of_a_carrier": {"charge_before": -1, "captures": "hole", "zero_phonon_line_eV": 3.14, "relaxation_energy_eV": 0.47, "mean_phonon_energy_meV": 103, "huang_rhys_factor": 4.6, "classical_barrier_to_nonradiative_capture_eV": 3.78, "emission_peak_if_radiative_eV": 2.67, "emission_width_at_300_K_eV": 0.53}}, "bader_charges": {"method": "Bader's partition of r²SCAN+rVV10's density in our DFT code, on VASP's structures and spins, in units of e. They are usually much smaller than formal charges.", "by_the_cell's_charge": {"+1": {"guest": 1.02, "atom_that_it_replaces": 2.31, "nearest_neighbours": [{"element": "N", "count": 4, "mean_charge": -1.85, "in_the_perfect_crystal": -2.31}]}, "0": {"guest": 0.81, "atom_that_it_replaces": 2.31, "nearest_neighbours": [{"element": "B", "count": 1, "mean_charge": 2.26, "in_the_perfect_crystal": 2.31}, {"element": "N", "count": 4, "mean_charge": -1.95, "in_the_perfect_crystal": -2.31}]}, "−1": {"guest": 0.55, "atom_that_it_replaces": 2.31, "nearest_neighbours": [{"element": "B", "count": 1, "mean_charge": 2.2, "in_the_perfect_crystal": 2.31}, {"element": "N", "count": 4, "mean_charge": -2.02, "in_the_perfect_crystal": -2.31}]}, "−2": {"guest": 0.33, "atom_that_it_replaces": 2.31, "nearest_neighbours": [{"element": "B", "count": 2, "mean_charge": 2.14, "in_the_perfect_crystal": 2.31}, {"element": "N", "count": 4, "mean_charge": -2.08, "in_the_perfect_crystal": -2.31}]}, "−3": {"guest": 0.07, "atom_that_it_replaces": 2.31, "nearest_neighbours": [{"element": "B", "count": 3, "mean_charge": 2.06, "in_the_perfect_crystal": 2.31}, {"element": "N", "count": 4, "mean_charge": -2.1, "in_the_perfect_crystal": -2.31}]}}}, "second_code": {"method": "Our DFT code repeated the stable states in r²SCAN+rVV10 as single points on VASP's structures and spins, with its own PAW files and its own energies of the elements. It then searched each for a lower electronic state, with the spin free and the atoms held. The structures, the band edges, any change in a larger supercell and any hydrogen-like estimate are taken from the first calculation, so those aren't checked.", "levels_above_valence_band": {"(+1/0)": {"VASP_eV": 1.87, "dft_eV": 1.87, "difference_as_percent_of_the_gap": 0.0}, "(0/−1)": {"VASP_eV": 3.14, "dft_eV": 3.13, "difference_as_percent_of_the_gap": -0.2}, "(−1/−2)": {"VASP_eV": 4.4, "dft_eV": 4.37, "difference_as_percent_of_the_gap": -0.6}, "(−2/−3)": {"VASP_eV": 5.13, "dft_eV": 5.07, "difference_as_percent_of_the_gap": -1.1}}, "formation_energy_from_the_elements_in_mid_gap": {"VASP_eV": 9.15, "dft_eV": 9.13, "difference_as_percent": -0.3}, "search_by_charge": {"+1": "It found no state more than 0.05 eV lower.", "0": "It found no state more than 0.05 eV lower.", "−1": "It found no state more than 0.05 eV lower.", "−2": "It found no state more than 0.05 eV lower.", "−3": "It found no state more than 0.05 eV lower."}}, "g0w0": {"method": "Our DFT code ran G₀W₀ from r²SCAN, without spin–orbit coupling, on the host's own cell, with a k-mesh of 6×6×2, and on the defect's closed shells, with the supercell's 96 sites and one k-point. A closed shell's quasiparticle gives the level with the atoms held, and our own code corrects that for the cell's size, taking its charge as a point. VASP's energy of the relaxation that follows is added where an electron leaves, and subtracted where one arrives. A level that takes several electrons at once is the mean of its steps. These levels weren't converged in the cell's size or checked against measurements, and a d or f level can depend strongly on the functional from which G₀W₀ starts.", "host's_gap_eV": 6.34, "levels": {"(+1/0)": {"r²SCAN+rVV10's_level_as_percent_of_HSE06's_gap": 34, "G₀W₀'s_level_above_its_valence_band_eV": 2.0, "as_percent_of_its_gap": 31, "steps": [{"from_charge": 1, "to_charge": 0, "G₀W₀'s_level_with_the_atoms_held_eV": 2.42, "r²SCAN+rVV10's_relaxation_energy_eV": 0.43, "change_in_a_larger_supercell_eV": 0.01}]}, "(−2/−3)": {"r²SCAN+rVV10's_level_as_percent_of_HSE06's_gap": 93, "G₀W₀'s_level_above_its_valence_band_eV": 5.5, "as_percent_of_its_gap": 87, "steps": [{"from_charge": -3, "to_charge": -2, "G₀W₀'s_level_with_the_atoms_held_eV": 5.03, "r²SCAN+rVV10's_relaxation_energy_eV": 0.5, "change_in_a_larger_supercell_eV": -0.03}]}}}}, "HSE06": {"method": {"name": "HSE06 supercell at one k-point, with the atoms relaxed from where r²SCAN+rVV10 left them after a search in PBEsol, and corrected for its size, with r²SCAN+rVV10's changes of energy in a larger supercell of 200 atoms", "program": "Our DFT code, after the semilocal runs in VASP 6.6.1, with our own scripts for the search, the relaxations and the size correction", "known_error": "As it's run here, against 33 measured levels of 4d and 5d metals on a site (21 in Si or Ge), this method was 0.12 eV off on average, or 10% of the gap (32% at worst), and mostly too high, where guessing mid-gap is 26% off. Any that it didn't find in the gap (6) count as at its edge. That passed our mark. The tests of the method as it's run here weren't blind: the calculation, and our rules for which values count, were refined after results on those cases had been seen, though nothing was fitted to them."}, "values": {"host_band_gap_eV": 5.51, "stable_charges": [1, 0, -1, -2, -3], "transition_levels": [{"charges": "+1/0", "above_valence_band_eV": 1.77, "below_conduction_band_eV": 3.74}, {"charges": "0/-1", "above_valence_band_eV": 3.11, "below_conduction_band_eV": 2.4}, {"charges": "-1/-2", "above_valence_band_eV": 4.34, "below_conduction_band_eV": 1.17}, {"charges": "-2/-3", "above_valence_band_eV": 5.01, "below_conduction_band_eV": 0.51}], "capture_of_a_carrier": {"charge_before": -1, "captures": "hole", "zero_phonon_line_eV": 3.11, "relaxation_energy_eV": 0.49, "mean_phonon_energy_meV": 106, "huang_rhys_factor": 4.7, "classical_barrier_to_nonradiative_capture_eV": 3.46, "emission_peak_if_radiative_eV": 2.62, "emission_width_at_300_K_eV": 0.55}}}, "DD-RSH-CAM": {"method": {"name": "DD-RSH-CAM supercell at one k-point, with the atoms relaxed from where r²SCAN+rVV10 left them after a search in PBEsol, and corrected for its size, with r²SCAN+rVV10's changes of energy in a larger supercell of 200 atoms", "program": "Our DFT code, after the semilocal runs in VASP 6.6.1, with our own scripts for the search, the relaxations and the size correction", "known_error": "As it's run here, against 31 measured levels of 4d and 5d metals on a site (21 in Si or Ge), this method was 0.17 eV off on average, or 13% of the gap (32% at worst), and mostly too high, where guessing mid-gap is 25% off. Any that it didn't find in the gap (6) count as at its edge. That passed our mark. It gave no value for 2 more. The tests of the method as it's run here weren't blind: the calculation, and our rules for which values count, were refined after results on those cases had been seen, though nothing was fitted to them."}, "values": {"host_band_gap_eV": 6.73, "stable_charges": [1, 0, -1, -2, -3], "transition_levels": [{"charges": "+1/0", "above_valence_band_eV": 2.34, "below_conduction_band_eV": 4.39}, {"charges": "0/-1", "above_valence_band_eV": 3.72, "below_conduction_band_eV": 3.01}, {"charges": "-1/-2", "above_valence_band_eV": 5.15, "below_conduction_band_eV": 1.58}, {"charges": "-2/-3", "above_valence_band_eV": 5.99, "below_conduction_band_eV": 0.74}], "capture_of_a_carrier": {"charge_before": -1, "captures": "hole", "zero_phonon_line_eV": 3.72, "relaxation_energy_eV": 0.51, "mean_phonon_energy_meV": 111, "huang_rhys_factor": 4.6, "classical_barrier_to_nonradiative_capture_eV": 4.99, "emission_peak_if_radiative_eV": 3.2, "emission_width_at_300_K_eV": 0.57}}}}, "agreement": "The functionals r²SCAN+rVV10, HSE06 and DD-RSH-CAM agree that this defect can turn positive (a donor level) or negative (an acceptor level), and that it is stable at a charge of +1, 0, −1, −2 and −3. A level counts here however deep it is, and needn't dope the crystal. Of the levels that can be compared, (−2/−3) differs most: r²SCAN+rVV10, HSE06 and DD-RSH-CAM put it 93%, 91% and 89% of the way up their gaps, and differ by 4% of the gap. These results aren't independent: the hybrids start from r²SCAN+rVV10's structures and spins, or from each other's, and try no other charge, and r²SCAN+rVV10 takes HSE06's band edges.", "formation_energy_from_the_elements_in_mid_gap": {"about": "The guest comes from its element at 0 K, and any atom that it replaces returns to its own, so no compound limits their chemical potentials. The Fermi level is in the middle of HSE06's gap, and each method has its own lowest charge there. The elements have r²SCAN's structures and magnetic orders in each method, but for weak moments and moves worth under 0.05 eV, and any change that r²SCAN found in a larger supercell is added in each. Unless it's noted otherwise, the r²SCAN and rev-vdW-DF2 values are VASP's, shifted by our DFT code's difference from it on single points in r²SCAN. The HSE06 value comes from the same code and supercells as its levels, with no dispersion forces. The rev-vdW-DF2 value comes from single points in VASP on r²SCAN's structures and spins, at each charge within 0.5 eV of the lowest in r²SCAN. HSE06's and rev-vdW-DF2's formation energies haven't been checked against measurements. HSE06's value rests on elemental Pt, and a hybrid is poorly suited to a metal with partly filled d bands.", "r²SCAN+rVV10": {"program": "VASP, shifted towards our DFT code", "charge": 0, "energy_eV": 9.13}, "HSE06": {"program": "our DFT code", "charge": 0, "energy_eV": 9.18, "by_charge_with_fermi_level_at_valence_band_top_eV": {"+1": 7.41, "0": 9.18, "−1": 12.29, "−2": 16.63, "−3": 21.64}}, "rev-vdW-DF2": {"program": "VASP, shifted towards our DFT code", "charge": 0, "energy_eV": 8.94}, "agreement": {"on_the_sign": "they agree", "spread_eV": 0.24, "spread_as_percent_of_the_mean_size": 3}}, "explaining_quantities": {"about": "These are for the first supercell, and the charges that came out stable, except those whose energy is only an estimate. Each functional relaxes from the last one's structure, and stops once it's predicted to gain under 8 meV more (16 in r²SCAN, after its first step), so distances may be a few hundredths of an Å off its own minimum, or still the last one's. One k-point can split bonds that should be equal, by as much as 6% for a soft centre in a narrow gap, and so a splitting of that size doesn't show a real distortion. A guest's move off its site may be false too. Orbitals are Kohn–Sham ones at the supercell's one k-point, which misses the band edges, and count from that functional's own valence-band top with no correction for the cell's charge, so they aren't transition levels. The nearest atoms needn't all be bonded.", "host_band_edges_on_r²SCAN+rVV10's_structure_with_the_mean_potentials_aligned": {"r²SCAN+rVV10": {"valence_band_top_eV": 0.0, "conduction_band_bottom_eV": 4.76}, "HSE06": {"valence_band_top_eV": -0.55, "conduction_band_bottom_eV": 4.96}}, "host_static_permittivity_in_r²SCAN_principal_values": [3.2, 6.3, 6.3], "r²SCAN+rVV10": {"moments_and_shares": "within VASP's atomic spheres", "nearest_atoms_of_the_replaced_atom_Å": {"N": [1.44, 1.44, 1.44]}, "by_charge": {"+1": {"nearest_atoms_Å": {"N": [1.96, 1.96, 1.97, 2.28]}, "guest_off_its_site_Å": 1.26, "largest_move_of_a_host_atom_Å": 0.47, "the_cell's_moment_μB": 0, "highest_filled_orbital": {"eV": 0.19, "percent_on_the_guest": 32}, "lowest_empty_orbital": {"eV": 1.6, "percent_on_the_guest": 52}}, "0": {"nearest_atoms_Å": {"N": [1.96, 2.0, 2.07, 2.26], "B": [2.38]}, "guest_off_its_site_Å": 1.34, "largest_move_of_a_host_atom_Å": 0.5, "the_cell's_moment_μB": 1, "moment_on_the_guest_μB": 0.42, "highest_filled_orbital": {"eV": 1.72, "percent_on_the_guest": 49}, "lowest_empty_orbital": {"eV": 2.3, "percent_on_the_guest": 51}}, "-1": {"nearest_atoms_Å": {"N": [2.02, 2.08, 2.09, 2.24], "B": [2.29]}, "guest_off_its_site_Å": 1.34, "largest_move_of_a_host_atom_Å": 0.44, "the_cell's_moment_μB": 2, "moment_on_the_guest_μB": 0.82, "highest_filled_orbital": {"eV": 2.13, "percent_on_the_guest": 46}, "lowest_empty_orbital": {"eV": 3.25, "percent_on_the_guest": 49}}, "-2": {"nearest_atoms_Å": {"N": [2.14, 2.15, 2.15, 2.19], "B": [2.21, 2.28, 2.67]}, "guest_off_its_site_Å": 1.42, "largest_move_of_a_host_atom_Å": 0.42, "the_cell's_moment_μB": 1, "moment_on_the_guest_μB": 0.46, "highest_filled_orbital": {"eV": 2.46, "percent_on_the_guest": 30}, "lowest_empty_orbital": {"eV": 3.69, "percent_on_the_guest": 56}}, "-3": {"nearest_atoms_Å": {"N": [2.04, 2.15, 2.17, 2.21], "B": [2.14, 2.15, 2.15]}, "guest_off_its_site_Å": 1.07, "largest_move_of_a_host_atom_Å": 0.95, "the_cell's_moment_μB": 0, "highest_filled_orbital": {"eV": 2.82, "percent_on_the_guest": 44}, "lowest_empty_orbital": {"eV": 4.78, "percent_on_the_guest": 41}}}}, "HSE06": {"moments_and_shares": "Hirshfeld's and Voronoi's, in our DFT code", "nearest_atoms_of_the_replaced_atom_Å": {"N": [1.44, 1.44, 1.44]}, "by_charge": {"+1": {"nearest_atoms_Å": {"N": [1.91, 1.92, 1.94, 2.27]}, "guest_off_its_site_Å": 1.19, "largest_move_of_a_host_atom_Å": 0.4, "the_cell's_moment_μB": 0, "highest_filled_orbital": {"eV": 0.15, "percent_on_the_guest": 19}, "lowest_empty_orbital": {"eV": 2.54, "percent_on_the_guest": 43}}, "0": {"nearest_atoms_Å": {"N": [1.94, 1.98, 2.05, 2.24], "B": [2.41]}, "guest_off_its_site_Å": 1.3, "largest_move_of_a_host_atom_Å": 0.47, "the_cell's_moment_μB": 1, "moment_on_the_guest_μB": 0.47, "highest_filled_orbital": {"eV": 1.69, "percent_on_the_guest": 39}, "lowest_empty_orbital": {"eV": 3.26, "percent_on_the_guest": 40}}, "-1": {"nearest_atoms_Å": {"N": [2.01, 2.07, 2.08, 2.19], "B": [2.29]}, "guest_off_its_site_Å": 1.32, "largest_move_of_a_host_atom_Å": 0.41, "the_cell's_moment_μB": 2, "moment_on_the_guest_μB": 0.93, "highest_filled_orbital": {"eV": 2.23, "percent_on_the_guest": 35}, "lowest_empty_orbital": {"eV": 4.2, "percent_on_the_guest": 36}}, "-2": {"nearest_atoms_Å": {"N": [2.1, 2.11, 2.14, 2.15], "B": [2.22, 2.3]}, "guest_off_its_site_Å": 1.36, "largest_move_of_a_host_atom_Å": 0.42, "the_cell's_moment_μB": 1, "moment_on_the_guest_μB": 0.52, "highest_filled_orbital": {"eV": 2.59, "percent_on_the_guest": 24}, "lowest_empty_orbital": {"eV": 4.74, "percent_on_the_guest": 43}}, "-3": {"nearest_atoms_Å": {"N": [2.01, 2.15, 2.16, 2.2], "B": [2.13, 2.14, 2.15]}, "guest_off_its_site_Å": 1.05, "largest_move_of_a_host_atom_Å": 0.94, "the_cell's_moment_μB": 0, "highest_filled_orbital": {"eV": 2.76, "percent_on_the_guest": 31}, "lowest_empty_orbital": {"eV": 5.71, "percent_on_the_guest": 17}}}}, "DD-RSH-CAM": {"moments_and_shares": "Hirshfeld's and Voronoi's, in our DFT code", "nearest_atoms_of_the_replaced_atom_Å": {"N": [1.44, 1.44, 1.44]}, "by_charge": {"+1": {"nearest_atoms_Å": {"N": [1.9, 1.92, 1.93, 2.29]}, "guest_off_its_site_Å": 1.14, "largest_move_of_a_host_atom_Å": 0.36, "the_cell's_moment_μB": 0, "highest_filled_orbital": {"eV": 0.08, "percent_on_the_guest": 15}, "lowest_empty_orbital": {"eV": 3.76, "percent_on_the_guest": 43}}, "0": {"nearest_atoms_Å": {"N": [1.92, 1.96, 2.06, 2.24]}, "guest_off_its_site_Å": 1.24, "largest_move_of_a_host_atom_Å": 0.43, "the_cell's_moment_μB": 1, "moment_on_the_guest_μB": 0.47, "highest_filled_orbital": {"eV": 1.55, "percent_on_the_guest": 38}, "lowest_empty_orbital": {"eV": 4.49, "percent_on_the_guest": 41}}, "-1": {"nearest_atoms_Å": {"N": [2.0, 2.06, 2.06, 2.23], "B": [2.35]}, "guest_off_its_site_Å": 1.28, "largest_move_of_a_host_atom_Å": 0.41, "the_cell's_moment_μB": 2, "moment_on_the_guest_μB": 1.02, "highest_filled_orbital": {"eV": 2.24, "percent_on_the_guest": 35}, "lowest_empty_orbital": {"eV": 5.6, "percent_on_the_guest": 36}}, "-2": {"nearest_atoms_Å": {"N": [2.1, 2.11, 2.15, 2.17], "B": [2.23, 2.35]}, "guest_off_its_site_Å": 1.35, "largest_move_of_a_host_atom_Å": 0.42, "the_cell's_moment_μB": 1, "moment_on_the_guest_μB": 0.58, "highest_filled_orbital": {"eV": 2.74, "percent_on_the_guest": 26}, "lowest_empty_orbital": {"eV": 6.17, "percent_on_the_guest": 42}}, "-3": {"nearest_atoms_Å": {"N": [2.02, 2.18, 2.18, 2.19], "B": [2.14, 2.15, 2.16]}, "guest_off_its_site_Å": 1.07, "largest_move_of_a_host_atom_Å": 0.93, "the_cell's_moment_μB": 0, "highest_filled_orbital": {"eV": 2.79, "percent_on_the_guest": 32}, "lowest_empty_orbital": {"eV": 7.0, "percent_on_the_guest": 14}}}}}, "structure": {"host": {"relaxed_in": "r²SCAN+rVV10", "relaxed_by": "our DFT code", "cell": {"a": 2.501, "c": 6.529}, "sites": [["B", "2c", "1/3", "2/3", 0.25], ["N", "2d", "1/3", "2/3", 0.75]], "starting_structure": "a measured one from the Crystallography Open Database"}, "defect_in_r²SCAN+rVV10": {"supercell_vectors_Å": [[3.751, -6.497, 6.529], [-7.502, 0.0, 6.529], [-5.001, -8.662, 0.0]], "the_16_nearest_atoms_from_the_guest_by_charge_Å": {"+1": [["N", 1.69, -0.64, -0.76], ["N", -0.99, -0.57, -1.59], ["N", 0.29, 1.78, -0.78], ["N", 0.35, 0.21, 2.25], ["B", -0.93, -0.54, 2.22], ["B", -2.21, 0.2, -1.46], ["B", -0.94, -2.01, -1.46], ["B", 1.6, -2.02, -1.12], ["B", -0.95, 2.4, -1.12], ["B", 1.62, -0.54, 2.26], ["B", 0.34, 1.68, 2.27], ["N", 0.32, -2.7, -1.25], ["N", -2.17, 1.63, -1.25], ["B", 2.84, 0.19, -0.93], ["B", 1.59, 2.37, -0.96], ["N", -0.91, -1.97, 2.09]], "0": [["N", -0.92, -0.55, -1.64], ["N", 1.72, -0.64, -0.8], ["N", 0.34, 1.82, -0.92], ["N", 0.4, 0.22, 2.21], ["B", -0.88, -0.53, 2.15], ["B", -2.13, 0.22, -1.52], ["B", -0.88, -1.98, -1.51], ["B", 0.38, 1.68, 2.18], ["B", 1.66, -0.53, 2.19], ["B", 1.64, -2.0, -1.18], ["B", -0.88, 2.43, -1.23], ["N", -2.11, 0.21, 2.04], ["N", -2.12, 1.66, -1.35], ["B", 2.86, 0.19, -1.0], ["N", 0.38, -2.7, -1.34], ["N", -0.87, -1.97, 2.15]], "-1": [["N", -0.94, -0.54, -1.7], ["N", 0.34, 1.8, -0.99], ["N", 1.73, -0.6, -1.01], ["N", 0.4, 0.23, 2.19], ["B", -0.89, -0.51, 2.05], ["B", -2.13, 0.21, -1.5], ["B", -0.88, -1.95, -1.51], ["B", 1.65, -0.51, 2.11], ["B", 0.38, 1.68, 2.13], ["B", -0.88, 2.42, -1.27], ["B", 1.65, -1.97, -1.28], ["N", -0.88, -1.97, 2.13], ["N", -2.13, 1.67, -1.38], ["N", -2.14, 0.22, 2.15], ["N", 0.38, -2.68, -1.4], ["B", 2.87, 0.2, -1.12]], "-2": [["N", -1.63, -0.98, -0.99], ["N", -0.26, 1.35, -1.66], ["N", -0.26, -0.2, 2.13], ["N", 1.08, -0.97, -1.65], ["B", -0.26, 1.25, 1.81], ["B", 1.0, -0.92, 1.83], ["B", -1.51, -0.92, 2.0], ["B", 0.98, 1.99, -1.63], ["B", 2.25, -0.22, -1.61], ["B", -1.48, 1.99, -1.48], ["B", 1.02, -2.34, -1.46], ["N", 1.02, 1.99, 1.97], ["N", 2.27, -0.18, 1.96], ["B", -2.76, -0.2, -1.25], ["N", 2.26, 1.26, -1.62], ["B", -1.51, -2.35, -1.26]], "-3": [["N", 0.01, 1.06, 1.75], ["B", -1.21, 1.49, 0.94], ["B", 1.22, 1.49, 0.94], ["N", 1.41, -1.41, 0.83], ["B", 0.02, 0.85, -1.98], ["N", -1.37, -1.41, 0.91], ["N", 0.02, -0.67, -2.11], ["B", -2.54, -0.67, 1.01], ["B", 2.57, -0.66, 0.98], ["N", -2.54, 0.79, 1.1], ["N", 2.55, 0.8, 1.08], ["B", -1.24, -1.38, -2.24], ["B", 1.29, -1.39, -2.25], ["N", -1.25, 1.52, -2.4], ["N", 1.28, 1.53, -2.39], ["B", -1.27, -2.79, 0.85]]}}}, "notes": {"on all the methods": ["Charges from +3 to −3 were calculated, in a supercell of 96 atoms whose images lie 9.9 Å apart. There, at one mean-value k-point, away from Γ, VASP relaxed 96 defect structures with PBEsol, and then, with r²SCAN+rVV10, the best at each charge that the defect held. A relaxation stops, often at its first step in the second functional, once it is predicted to gain under 4 meV more in the first or 8 meV in the second (16 after its first step), and that gain is counted. One that runs out of steps may have up to 50 meV left. The size correction (after Kumagai and Oba) uses a static permittivity of 3.2 to 6.3 by axis. Of the structures in PBEsol, 64 began from random distortions, at charges of +2, +1, 0, −1, −2 and −3. Where PBEsol left other forms near the best there, the lowest few were relaxed in r²SCAN+rVV10 too. Last, six in PBEsol began from the best structure of a nearby charge. That stage, with its finds carried to nearby charges, lowered the first supercell's own state by 0.37 eV at −3.", "Only the nearest neighbours are listed, so longer bonds may be left out.", "Every value leaves out spin–orbit coupling, which in r²SCAN+rVV10 hardly changes the host's gap. It is strong in the 5d shell of Pt, so any level or spin that involves that shell is less sure.", "The host was relaxed with its symmetry kept. On a coarser k-mesh that both codes took, VASP's gap with the supercell's PAW files differs from our DFT code's in HSE06 by −0.008 eV (−0.1%), and in DD-RSH-CAM by −0.008 eV (−0.1%).", "DD-RSH-CAM's share of exact exchange comes from the electronic permittivity in r²SCAN, and wasn't made self-consistent. Fitted to the screening in the random-phase approximation on r²SCAN's bands, its inverse range is 1.42 Å⁻¹.", "The search can still miss a lower structure. In 91 settled defects of a random sample, twelve further random starting structures at each charge that they held lowered the least energy at some Fermi level by over 0.1 eV in 11, in r²SCAN's first supercell. The median of those falls was 0.4 eV (17% of the gap), and the largest 1.9 eV. Counting unstable charges too, 27 of 424 states fell by over 0.1 eV. This record's values include no such further random structures.", "At a charge of −3, the stage with random starts replaced the search's earlier state, for a gain of under 0.5 eV. That earlier state didn't go on to any larger supercell or hybrid, where it could be the lower. ", "To scale any error here, 0.1 eV is 1.8% of this crystal's gap in HSE06. The tests and other runs of ours that the methods' notes cite mostly used earlier builds of the programs."], "on r²SCAN+rVV10": ["Aligned by the mean electrostatic potential, HSE06's valence-band top lies 0.55 eV below r²SCAN+rVV10's, and its conduction-band bottom 0.21 eV above r²SCAN+rVV10's, whose gap is 4.76 eV with the supercell's settings. Unless it is said below, a deep level stays put while those edges move, so its depth changes by that edge's shift.", "With r²SCAN+rVV10, VASP also relaxed the states that are stable or nearly so in a larger supercell, of 200 atoms whose images lie 12.5 Å apart, and corrected them likewise. That changed their energies by −0.06 eV at +1, −0.05 eV at 0, 0.00 eV at −1, 0.00 eV at −2 and −0.03 eV at −3. One more state was run in that cell, but at a charge of +2, a carrier that was held in the first cell didn't stay localised there by our test, which can be too strict, so its energy is less sure. The results include those changes, while the structures and the relaxation that follows a capture are the first cell's. Any other charge takes the change of the nearest one that was repeated. Counting from the valence-band top, the first cell alone gave (+1/0) at 1.86 eV; (0/−1) at 3.09 eV; (−1/−2) at 4.41 eV; (−2/−3) at 5.16 eV.", "At a charge of +1, it has 4 N at 1.96 to 2.28 Å, where B had 3 N at 1.44 Å, and lies 1.3 Å off the site. At a charge of 0, with one unpaired electron and 77% of the atoms' spin on one Pt and one N, it has 4 N at 1.96 to 2.26 Å and 1 B at 2.38 Å, where B had 3 N at 1.44 Å, and lies 1.3 Å off the site. At a charge of −1, with two unpaired electrons and 50% of the atoms' spin on one Pt, it has 4 N at 2.02 to 2.24 Å and 1 B at 2.29 Å, where B had 3 N at 1.44 Å, and lies 1.3 Å off the site. At a charge of −2, with one unpaired electron and 80% of the atoms' spin on one Pt and one N, it has 4 N at 2.14 to 2.19 Å and 2 B at 2.21 to 2.28 Å, where B had 3 N at 1.44 Å, and lies 1.4 Å off the site. At a charge of −3, it has 4 N at 2.04 to 2.21 Å and 3 B at 2.15 Å, where B had 3 N at 1.44 Å, and lies 1.1 Å off the site, and one N atom has moved 0.9 Å off its site.", "At a charge of −1 the defect can capture a hole from the valence-band top, which frees 3.14 eV. The atoms then move, by 1.6 amu^½ Å in mass-weighted distance, and give 0.47 eV to phonons, so the emission peaks at 2.67 eV. Of that relaxation, 0.12 eV is the correction for the cell's size, mostly for the ions' polarisation beyond it. The motion and its forces are only those within the cell. By the forces that set off that motion, the phonons' mean energy is 103 meV, and so the Huang–Rhys factor is 4.6. That makes the band 0.52 eV wide at half its height in the cold, and 0.53 eV at 300 K. The two states' parabolas cross 3.8 eV up, which is the classical barrier to capture without light. Any error in HSE06's gap passes into these energies. Stiff modes rule the phonons' mean energy, so the Huang–Rhys factor is a lower bound. This isn't the light of a transition within Pt's own d or f shells, which wasn't calculated. In our tests of an earlier version of this method in GaN, emission peaks were 0.15 to 0.9 eV too low, or 4 to 26% of its gap.", "Each layer's mean position in its plane was held, since in a supercell one defect can make whole layers slide, as it couldn't in a large crystal. Where Pt has a partly filled d or f shell, its levels are less sure, since r²SCAN misplaces such a shell.", "These numbers aren't settled, and are only for information. With the Fermi level at the valence-band top, the formation energy came out at 6.75 eV at a charge of +3.", "N₂ is taken as no richer than at 1000 K and 1 bar, and all else is at 0 K.", "The supercell's shape and volume were held, and the strain around this Pt reaches its images, so the formation energies may be too high or too low.", "The size correction reaches 2.7 eV in the first supercell, so the energy at a charge of +2 and −3 is less sure. HSE06 often makes so wide a gap too narrow, by a few tenths of an eV or, in the widest, by over 2 eV, so levels may lie further from one edge or both than is given, and one just inside the true gap may be missed. The edges' error also passes into the formation energies of charged states, and of those with a shallow or localised carrier.", "The chemical potentials rest on energies at 0 K in r²SCAN+rVV10, by our DFT code, of the elements, the host and any competing phases, each relaxed within its symmetry and searched for lower magnetic states in small cells. Those phases were picked from lists of known and predicted crystals by earlier calculations and learned potentials' estimates, so one may have been missed. Unmeasured cells that seem to be only the host with a little of the guest weren't counted."], "on HSE06": ["Our DFT code then relaxed the perfect cell and seven of the defect's structures in HSE06, on the same lattice but without dispersion forces. The perfect cell's atoms hardly moved. The valence-band top is the perfect cell's highest level, moved by HSE06's step from its k-point to the true top, and the gap of 5.5 eV is HSE06's by our DFT code.", "At each structure's end our DFT code searched for a lower electronic state, with the net spin free. The atoms were held in that search, so it can miss a state that is lower only once they have moved. For the states that count it found none more than 0.03 eV lower.", "With r²SCAN+rVV10, VASP also relaxed the states that are stable or nearly so in a larger supercell, of 200 atoms whose images lie 12.5 Å apart, and corrected them likewise. That changed their energies by −0.06 eV at +1, −0.05 eV at 0, 0.00 eV at −1, 0.00 eV at −2 and −0.03 eV at −3. One more state was run in that cell, but at a charge of +2, a carrier that was held in the first cell didn't stay localised there by our test, which can be too strict, so its energy is less sure. HSE06 wasn't run in that cell, and its energies at those charges are given the same changes. Any other charge takes the change of the nearest one that was repeated.", "As the Fermi level rises through the gap, the defect's charge goes from +1 to 0, then −1, then −2, then −3. (+1/0) lies 1.77 eV above the valence-band top and 3.74 eV below the conduction-band bottom. (0/−1) lies 3.11 eV above the valence-band top and 2.40 eV below the conduction-band bottom. (−1/−2) lies 4.34 eV above the valence-band top and 1.17 eV below the conduction-band bottom. (−2/−3) lies 5.01 eV above the valence-band top and 0.51 eV below the conduction-band bottom.", "Counting from the valence-band top, the study from r²SCAN+rVV10's energies, in the same gap, has (+1/0) at 1.87 eV; (0/−1) at 3.14 eV; (−1/−2) at 4.40 eV; (−2/−3) at 5.13 eV.", "At a charge of +1, it has 4 N at 1.91 to 2.27 Å, where B had 3 N at 1.44 Å, and lies 1.2 Å off the site. At a charge of 0, with one unpaired electron and 71% of the atoms' spin on one Pt and one N, it has 4 N at 1.94 to 2.24 Å, where B had 3 N at 1.44 Å, and lies 1.3 Å off the site. At a charge of −1, with two unpaired electrons and 47% of the atoms' spin on one Pt, it has 4 N at 2.01 to 2.19 Å and 1 B at 2.29 Å, where B had 3 N at 1.44 Å, and lies 1.3 Å off the site. At a charge of −2, with one unpaired electron and 74% of the atoms' spin on one Pt and one N, it has 4 N at 2.10 to 2.15 Å and 2 B at 2.22 to 2.30 Å, where B had 3 N at 1.44 Å, and lies 1.4 Å off the site. At a charge of −3, it has 4 N at 2.01 to 2.20 Å and 3 B at 2.14 Å, where B had 3 N at 1.44 Å, and lies 1.0 Å off the site, and one N atom has moved 0.9 Å off its site.", "The defect's own relaxation in HSE06 gained 0.08 eV at +3, 0.08 eV at +2, 0.06 eV at +1, 0.04 eV at 0, 0.03 eV at −1, 0.05 eV at −2 and 0.02 eV at −3.", "At a charge of −1 the defect can capture a hole from the valence-band top, which frees 3.11 eV. The atoms then move, by 1.4 amu^½ Å in mass-weighted distance, and give 0.49 eV to phonons, so the emission peaks at 2.62 eV. Of that relaxation, 0.12 eV is the correction for the cell's size, mostly for the ions' polarisation beyond it. The motion and its forces are only those within the cell. By the forces that set off that motion, the phonons' mean energy is 106 meV, and so the Huang–Rhys factor is 4.7. That makes the band 0.54 eV wide at half its height in the cold, and 0.55 eV at 300 K. The two states' parabolas cross 3.5 eV up, which is the classical barrier to capture without light. Any error in HSE06's gap passes into these energies. Stiff modes rule the phonons' mean energy, so the Huang–Rhys factor is a lower bound. This isn't the light of a transition within Pt's own d or f shells, which wasn't calculated. This hybrid's light, as it's calculated here, wasn't checked against measurement.", "Each layer's mean position in its plane was held, since in a supercell one defect can make whole layers slide, as it couldn't in a large crystal. Where Pt has a partly filled d or f shell, its levels are less sure, since its starting structures and spins come from semilocal functionals, and a hybrid too can misplace such a shell.", "HSE06 often makes so wide a gap too narrow, by a few tenths of an eV or, in the widest, by over 2 eV, so levels may lie further from one edge or both than is given, and one just inside the true gap may be missed."], "on DD-RSH-CAM": ["Our DFT code then relaxed the perfect cell and seven of the defect's structures in DD-RSH-CAM, on the same lattice but without dispersion forces. The perfect cell's atoms hardly moved. The valence-band top is the perfect cell's highest level, moved by DD-RSH-CAM's step from its k-point to the true top, and the gap of 6.7 eV is DD-RSH-CAM's by our DFT code. DD-RSH-CAM's share of exact exchange falls from 100% at short range to 26% at long range, which is the inverse of the crystal's electronic permittivity, and is half way between at 0.3 Å.", "At each structure's end our DFT code searched for a lower electronic state, with the net spin free. The atoms were held in that search, so it can miss a state that is lower only once they have moved. For the states that count it found none more than 0.03 eV lower.", "With r²SCAN+rVV10, VASP also relaxed the states that are stable or nearly so in a larger supercell, of 200 atoms whose images lie 12.5 Å apart, and corrected them likewise. That changed their energies by −0.06 eV at +1, −0.05 eV at 0, 0.00 eV at −1, 0.00 eV at −2 and −0.03 eV at −3. One more state was run in that cell, but at a charge of +2, a carrier that was held in the first cell didn't stay localised there by our test, which can be too strict, so its energy is less sure. DD-RSH-CAM wasn't run in that cell, and its energies at those charges are given the same changes. Any other charge takes the change of the nearest one that was repeated.", "As the Fermi level rises through the gap, the defect's charge goes from +1 to 0, then −1, then −2, then −3. (+1/0) lies 2.34 eV above the valence-band top and 4.39 eV below the conduction-band bottom. (0/−1) lies 3.72 eV above the valence-band top and 3.01 eV below the conduction-band bottom. (−1/−2) lies 5.15 eV above the valence-band top and 1.58 eV below the conduction-band bottom. (−2/−3) lies 5.99 eV above the valence-band top and 0.74 eV below the conduction-band bottom.", "Counting from the valence-band top, the study from r²SCAN+rVV10's energies, in HSE06's gap of 5.5 eV, has (+1/0) at 1.87 eV; (0/−1) at 3.14 eV; (−1/−2) at 4.40 eV; (−2/−3) at 5.13 eV. That puts (+1/0) 3.64 eV, (0/−1) 2.37 eV, (−1/−2) 1.11 eV and (−2/−3) 0.39 eV below HSE06's conduction-band bottom.", "At a charge of +1, it has 4 N at 1.90 to 2.29 Å, where B had 3 N at 1.44 Å, and lies 1.1 Å off the site. At a charge of 0, with one unpaired electron and 73% of the atoms' spin on one Pt and one N, it has 4 N at 1.92 to 2.24 Å, where B had 3 N at 1.44 Å, and lies 1.2 Å off the site. At a charge of −1, with two unpaired electrons and 51% of the atoms' spin on one Pt, it has 4 N at 2.00 to 2.23 Å and 1 B at 2.35 Å, where B had 3 N at 1.44 Å, and lies 1.3 Å off the site. At a charge of −2, with one unpaired electron and 57% of the atoms' spin on one Pt, it has 4 N at 2.10 to 2.17 Å and 2 B at 2.23 to 2.35 Å, where B had 3 N at 1.44 Å, and lies 1.4 Å off the site. At a charge of −3, it has 4 N at 2.02 to 2.19 Å and 3 B at 2.15 Å, where B had 3 N at 1.44 Å, and lies 1.1 Å off the site, and one N atom has moved 0.9 Å off its site.", "The defect's own relaxation in DD-RSH-CAM gained 0.19 eV at +3, 0.16 eV at +2, 0.13 eV at +1, 0.10 eV at 0, 0.07 eV at −1, 0.08 eV at −2 and 0.06 eV at −3.", "At a charge of −1 the defect can capture a hole from the valence-band top, which frees 3.72 eV. The atoms then move, by 1.3 amu^½ Å in mass-weighted distance, and give 0.51 eV to phonons, so the emission peaks at 3.20 eV. Of that relaxation, 0.13 eV is the correction for the cell's size, mostly for the ions' polarisation beyond it. The motion and its forces are only those within the cell. By the forces that set off that motion, the phonons' mean energy is 111 meV, and so the Huang–Rhys factor is 4.6. That makes the band 0.56 eV wide at half its height in the cold, and 0.57 eV at 300 K. The two states' parabolas cross 5.0 eV up, which is the classical barrier to capture without light. Any error in DD-RSH-CAM's gap passes into these energies. Stiff modes rule the phonons' mean energy, so the Huang–Rhys factor is a lower bound. This isn't the light of a transition within Pt's own d or f shells, which wasn't calculated. This hybrid's light, as it's calculated here, wasn't checked against measurement.", "Each layer's mean position in its plane was held, since in a supercell one defect can make whole layers slide, as it couldn't in a large crystal. Where Pt has a partly filled d or f shell, its levels are less sure, since its starting structures and spins come from semilocal functionals, and a hybrid too can misplace such a shell."]}, "run_times": ["HSE06 single point, with a search for lower states, in our DFT code, 2 runs (96 atoms): 127 to 314 s each on 8 vCPUs (AMD EPYC).", "HSE06 relaxation, with a search for lower states, in our DFT code (96 atoms): 59 s on 8 vCPUs (AMD EPYC).", "HSE06 band edges of the host in our DFT code (4 atoms): 4 s on 16 vCPUs (AMD EPYC).", "HSE06 relaxation, with a search for lower states, in our DFT code, 7 runs (96 atoms): 17 to 32 s each on one H200.", "DD-RSH-CAM single point, with a search for lower states, in our DFT code, 2 runs (96 atoms): 214 to 506 s each on 8 vCPUs (AMD EPYC).", "DD-RSH-CAM relaxation, with a search for lower states, in our DFT code (96 atoms): 92 s on 8 vCPUs (AMD EPYC).", "DD-RSH-CAM band edges of the host in our DFT code (4 atoms): 5 s on 16 vCPUs (AMD EPYC).", "DD-RSH-CAM relaxation, with a search for lower states, in our DFT code, 7 runs (96 atoms): 24 to 51 s each on one H200.", "HSE06 single point of a reference in our DFT code, 2 runs (1 to 12 atoms): 16 to 19 s each on 8 vCPUs (AMD EPYC).", "r²SCAN+rVV10 single point, with a search for lower states, in our DFT code, 6 runs (96 atoms): 58 to 70 s each on 8 vCPUs (AMD EPYC, Intel Xeon).", "r²SCAN+rVV10 single point of a reference in our DFT code, 2 runs (1 to 12 atoms): 3 to 4 s each on 8 vCPUs (AMD EPYC).", "G₀W₀ of the host in our DFT code (4 atoms): 5 s on 16 vCPUs (AMD EPYC).", "G₀W₀ of a doped supercell in our DFT code, 2 runs (96 atoms): 40 s each on 16 vCPUs (AMD EPYC)."]}